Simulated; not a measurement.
{"formula": "HfTi3As2", "space_group": "I4mm", "property": "Bader charges", "method": {"name": "r²SCAN, with Bader's analysis of the density", "program": "our DFT code", "known_error": "In our tests on over 100 crystals, our DFT code's and VASP's mean charges of an element differed by 0.01 e in the median, and by about 0.3 e at most, in perchlorates, where our DFT code's match a calculation with all the electrons."}, "notes": ["Sites are numbered by element in the order of the structure's list, and are given only where an element's atoms differ by 0.05 e or more.", "A Bader charge is not an oxidation state: in a salt it's usually smaller, and in an alloy it also counts how the atoms share the space.", "Our own script averages the atoms' charges, and gives any maximum of the density on a bond between two like atoms of a non-metal or metalloid to those atoms.", "Electrons between the atoms, as in an electride, count as an atom's unless the density has a maximum there.", "The values leave out spin–orbit coupling."], "values": {"mean_charges_e": {"Hf": 1.28, "Ti": 0.87, "As": -1.95}, "charges_of_unlike_sites_e": {"Ti1": 1.17, "Ti2": 0.73, "As1": -1.98, "As2": -1.92}, "mean_basin_volumes_Å3": {"Hf": 15.7, "Ti": 12.3, "As": 23.6}}, "structure": {"cell": {"a": 3.711, "c": 14.479}, "sites": [["Hf", "2a", 0, 0, 0], ["Ti", "2a", 0, 0, 0.3586], ["Ti", "4b", 0, 0.5, 0.1823], ["As", "2a", 0, 0, 0.5474], ["As", "2a", 0, 0, 0.8144]], "relaxed_in": "r²SCAN", "starting_structure": "a calculated one, made by putting other elements into a structure from the Materials Project or the Crystallography Open Database and relaxing it with the learned potential PET-OMat"}, "ground_state": {"method": "r²SCAN", "program": "our DFT code", "energy_above_hull_meV_per_atom": 16, "magnetic_order": "none"}, "run_times": {"this_property": ["Our DFT code, r²SCAN single point with Bader charges (6 atoms, 1,125 k-points): 28 s on 4 vCPUs (AMD EPYC)."]}}